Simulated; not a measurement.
{"formula": "Y5Sb4Se", "space_group": "Immm", "property": "Bader charges", "method": {"name": "r²SCAN+rVV10, with Bader's analysis of the density", "program": "our DFT code", "known_error": "In our tests on over 100 crystals, our DFT code's and VASP's mean charges of an element differed by 0.01 e in the median, and by about 0.3 e at most, in perchlorates, where our DFT code's match a calculation with all the electrons."}, "notes": ["A Bader charge is not an oxidation state: in a salt it's usually smaller, and in an alloy it also counts how the atoms share the space.", "Our own script averages the atoms' charges, and gives any maximum of the density on a bond between two like atoms of a non-metal or metalloid to those atoms.", "Electrons between the atoms, as in an electride, count as an atom's unless the density has a maximum there.", "The values leave out spin–orbit coupling."], "structure": {"cell": {"a": 4.316, "b": 6.107, "c": 21.553}, "sites": [["Y", "2a", 0, 0, 0], ["Y", "4i", 0, 0, 0.2009], ["Y", "4i", 0, 0, 0.4028], ["Sb", "4j", 0.5, 0, 0.0991], ["Sb", "4j", 0.5, 0, 0.3027], ["Se", "2d", 0.5, 0, 0.5]], "relaxed_in": "r²SCAN+rVV10", "starting_structure": "a calculated one from the Alexandria database"}, "values": {"mean_charges_e": {"Y": 1.74, "Sb": -1.79, "Se": -1.52}, "mean_basin_volumes_Å3": {"Y": 16.7, "Sb": 41.5, "Se": 34.7}}, "ground_state": {"method": "r²SCAN+rVV10", "program": "our DFT code", "energy_above_hull_meV_per_atom": 4, "magnetic_order": "none"}, "run_times": {"this_property": ["Our DFT code, r²SCAN+rVV10 single point with Bader charges (10 atoms, 336 k-points): 15 s on 16 vCPUs (AMD EPYC)."]}}